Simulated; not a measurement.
{"material": "amorphous SiO₂/largely crystalline HfO₂ with an oxide layer of 75% Rb and 25% Mg", "family": "dipole layers between amorphous silica and largely crystalline hafnia", "design": {"dopant": "Rb", "codopant": "Mg", "share": 25}, "added_cations_1e14_per_cm2": {"Mg": 1.81, "Rb": 5.44}, "method": "Learned potentials made this structure. NEP89 quenched the two films, and PET-MAD relaxed them, and then, with every mass set to 25 u, melted the middle of the stack at 5000 K, held it at 3200 K for 4.5 ps, cooled it to 1400 K in 9 ps and then to 100 K, and relaxed it. r²SCAN at 500 eV (PAW, Γ point, dipole correction) then relaxed it for up to 12 steps, towards 0.12 eV/Å. Atoms tagged 0 stayed where the potentials put them, and those tagged 2 moved as one body. The undoped stacks' and crystalline oxides' values were calculated beforehand in the DFT code, with the same PAW files. A threshold shift is the vacuum step of a blank, which is the same stack with a layer of HfO₂, less this stack's.", "check_against_measurements": "This method missed its check: for six elements, differences between mean shifts were 0.32 V off, where 0.25 was allowed and predicting no change gives 0.44. That supports a large change's direction, and not its size. The other quantities are unchecked. No measured shift was compared for Rb.", "limits": "There is no silicon channel, gate metal or fixed charge, and the layer was put at the interface by hand. The potentials have no explicit long-range electrostatics. PET-MAD's energies favour large dipoles more than r²SCAN's do, so it probably exaggerates differences between layers. The slab's free faces can set its gap. The melt's height is fixed by an assumed volume for each oxide, which the added thickness mostly repeats.", "note": "This is one small glass. Its step scatters from glass to glass by 0.6 to 1.2 V, depending on the layer, so only the mean of many is a prediction. A state's shares are as the DFT code divides it among the atoms, and another division would give other shares.", "zero_of_the_shifts": "The blank only adds HfO₂ to HfO₂, which should shift nothing, yet its vacuum step lies 0.26 ± 0.05 V from that of the stack with no layer, for an unknown cause. So the zero of these shifts is unsure by about that much, and those from the blank were mostly more negative than the measured ones.", "threshold_shift_of_all_cells_V": {"mean": -1.719, "standard_error": 0.12, "cells": 122, "mean_from_the_stack_with_no_layer": -1.463}, "r2SCAN": {"vacuum_step_hafnia_less_silica_eV": 3.502, "slab_gap_eV": 0.311, "highest_filled_state_shares": {"O": 0.94, "Si": 0.0, "Hf": 0.04, "Rb": 0.0, "Mg": 0.01}, "lowest_empty_state_shares": {"O": 0.62, "Si": 0.34, "Hf": 0.0, "Rb": 0.02, "Mg": 0.02}, "threshold_shift_V": -5.09, "largest_force_left_eV_per_angstrom": 0.223, "dopants": {"Mg": {"effective_coordination_number": 4.15, "oxygen_bond_angstrom": 1.981, "share_of_its_oxygens_on_Si": 0.33, "share_of_its_oxygens_on_Hf": 0.67}, "Rb": {"effective_coordination_number": 4.06, "oxygen_bond_angstrom": 2.756, "share_of_its_oxygens_on_Si": 0.64, "share_of_its_oxygens_on_Hf": 0.48}}, "Si_O_Si_bridges": 43, "oxygens_on_one_Si": 9, "O_O_bonds": 0}, "structure_from_the_learned_potentials": {"cell_angstrom": [10.5, 10.5, 29.0], "elements": "O Si O O Si O O O O O O O Si Si O O Si Si O O Si O O O O O O Si Si O Si Si O Si Si Si O Si O O O Si Si O O O O O Si Si O O Si Si O O O O O O Si O O O O Si O O O O Si O O O O Hf O O Hf O O O O O O O Hf O O O O O O Hf O O O O Hf O O O Hf Hf O O Hf Hf O O O O O O O O Hf O Hf O Hf Hf O Hf O Hf O Hf O Hf Hf O Hf O O Hf O Hf Hf O O Hf O Hf O O Rb Mg Rb Rb O Rb O Rb Rb Mg O", "tags": "1110101000100111000001001001111110110001010111110001001000010100101100101222221122111122212121221122121111222111111212221222212121112121222112111111111111111", "positions_angstrom": [[2.063, 0.66, 11.408], [1.672, 7.223, 11.557], [7.692, 5.051, 14.409], [10.174, 3.996, 5.194], [5.947, 2.297, 11.709], [6.128, 1.006, 5.672], [5.976, 2.269, 10.067], [4.032, 7.667, 8.295], [0.287, 7.834, 7.51], [8.171, 8.088, 7.859], [7.019, 1.168, 12.247], [9.475, 1.37, 5.585], [5.433, 10.312, 6.566], [3.666, 3.475, 9.285], [9.945, 8.738, 9.825], [0.757, 8.468, 12.167], [9.619, 8.668, 8.26], [2.504, 10.096, 6.828], [2.319, 4.42, 5.572], [2.261, 8.677, 6.026], [0.765, 8.012, 5.965], [6.979, 7.042, 9.933], [1.303, 0.606, 6.455], [10.314, 9.224, 5.355], [8.808, 7.628, 11.906], [5.412, 8.695, 6.249], [7.575, 3.194, 5.496], [2.006, 9.315, 16.56], [7.661, 10.5, 11.33], [3.719, 4.336, 10.563], [7.249, 7.518, 11.446], [7.379, 4.966, 12.866], [10.14, 4.062, 9.791], [4.936, 7.294, 6.991], [3.476, 0.847, 10.817], [10.263, 4.731, 11.304], [6.409, 2.52, 7.798], [6.594, 1.3, 8.859], [6.242, 6.45, 7.438], [3.4, 1.913, 9.409], [8.523, 5.543, 8.418], [9.862, 8.76, 11.434], [10.264, 0.127, 6.239], [7.771, 0.574, 9.782], [8.751, 4.826, 11.927], [6.8, 9.112, 11.523], [6.618, 6.386, 12.395], [9.199, 10.214, 11.809], [9.132, 2.937, 5.902], [0.816, 5.0, 5.826], [6.099, 10.469, 8.049], [2.51, 7.857, 10.326], [6.217, 2.586, 6.173], [9.75, 4.507, 8.292], [2.519, 6.415, 12.624], [9.269, 3.171, 7.507], [0.504, 5.069, 7.424], [4.152, 6.164, 6.115], [0.719, 6.55, 5.262], [4.2, 9.935, 10.252], [3.755, 4.588, 6.345], [0.782, 3.86, 12.168], [2.544, 9.824, 8.42], [3.454, 4.271, 7.909], [0.506, 6.18, 10.98], [7.463, 6.754, 8.431], [4.453, 1.67, 11.931], [6.355, 3.701, 12.391], [3.888, 0.28, 6.425], [4.923, 3.544, 5.847], [3.384, 8.785, 9.352], [9.679, 10.195, 7.702], [1.329, 4.167, 20.051], [2.712, 2.365, 21.786], [10.486, 2.357, 21.981], [4.116, 7.606, 22.276], [2.744, 0.608, 23.737], [7.996, 0.609, 23.737], [7.121, 5.967, 16.429], [5.66, 7.301, 16.347], [10.48, 5.853, 21.985], [7.99, 4.108, 23.752], [0.794, 5.724, 18.073], [6.53, 4.03, 19.854], [6.012, 9.495, 18.071], [3.731, 5.871, 18.18], [9.363, 4.104, 22.276], [2.74, 4.105, 23.747], [0.305, 0.602, 23.796], [6.575, 7.717, 19.837], [2.703, 5.851, 21.789], [3.835, 7.739, 20.088], [7.953, 5.851, 21.791], [7.707, 5.774, 19.736], [7.962, 2.367, 21.791], [10.486, 9.352, 21.977], [9.225, 9.43, 18.208], [6.231, 5.919, 18.33], [1.453, 2.356, 23.368], [7.992, 7.604, 23.742], [1.213, 7.754, 19.547], [5.551, 7.611, 23.806], [5.104, 7.611, 18.393], [10.357, 0.799, 18.357], [3.796, 2.351, 18.147], [9.039, 4.08, 20.192], [4.116, 4.108, 22.276], [6.704, 2.359, 23.373], [5.232, 9.356, 21.984], [8.95, 2.246, 18.039], [6.287, 2.242, 18.125], [2.785, 9.377, 15.171], [9.071, 7.451, 19.963], [3.841, 4.08, 20.111], [6.616, 0.597, 19.99], [0.301, 7.605, 23.801], [5.106, 4.045, 18.354], [5.556, 0.608, 23.799], [9.368, 7.602, 22.273], [5.549, 4.108, 23.805], [7.765, 9.372, 19.618], [4.122, 0.61, 22.272], [2.74, 7.604, 23.743], [6.7, 5.857, 23.376], [5.237, 2.36, 21.983], [7.758, 2.363, 19.657], [5.229, 5.859, 21.99], [2.392, 9.292, 19.763], [2.71, 9.355, 21.788], [2.247, 5.874, 19.558], [10.022, 7.338, 17.949], [5.816, 4.345, 16.437], [1.452, 9.352, 23.368], [1.007, 0.081, 16.821], [7.962, 9.355, 21.789], [2.371, 2.484, 19.628], [0.298, 4.103, 23.802], [9.373, 0.604, 22.271], [6.702, 9.356, 23.37], [3.861, 0.527, 20.159], [8.701, 7.289, 16.342], [1.448, 5.852, 23.372], [8.678, 5.466, 17.981], [5.115, 0.711, 18.637], [9.134, 0.661, 20.157], [0.965, 2.509, 18.183], [5.35, 9.247, 14.634], [10.306, 4.077, 18.625], [10.367, 6.747, 14.465], [7.497, 2.339, 15.752], [1.052, 7.996, 16.686], [3.164, 6.091, 15.647], [3.187, 9.298, 17.837], [1.406, 0.939, 14.091], [0.217, 1.354, 9.711], [2.533, 4.61, 12.01], [1.335, 0.512, 19.739]]}, "structure_after_r2SCAN": {"cell_angstrom": [10.5, 10.5, 29.0], "elements": "O Si O O Si O O O O O O O Si Si O O Si Si O O Si O O O O O O Si Si O Si Si O Si Si Si O Si O O O Si Si O O O O O Si Si O O Si Si O O O O O O Si O O O O Si O O O O Si O O O O Hf O O Hf O O O O O O O Hf O O O O O O Hf O O O O Hf O O O Hf Hf O O Hf Hf O O O O O O O O Hf O Hf O Hf Hf O Hf O Hf O Hf O Hf Hf O Hf O O Hf O Hf Hf O O Hf O Hf O O Rb Mg Rb Rb O Rb O Rb Rb Mg O", "tags": "1110101000100111000001001001111110110001010111110001001000010100101100101222221122111122212121221122121111222111111212221222212121112121222112111111111111111", "positions_angstrom": [[1.997, 0.539, 11.411], [1.65, 7.179, 11.548], [7.628, 4.604, 14.252], [10.174, 3.996, 5.194], [5.859, 2.229, 11.664], [6.128, 1.006, 5.672], [5.874, 2.176, 10.025], [4.032, 7.667, 8.295], [0.287, 7.834, 7.51], [8.171, 8.088, 7.859], [6.933, 1.115, 12.204], [9.475, 1.37, 5.585], [5.433, 10.312, 6.566], [3.531, 3.462, 9.302], [9.938, 8.741, 9.813], [0.735, 8.42, 12.136], [9.619, 8.668, 8.26], [2.504, 10.096, 6.828], [2.319, 4.42, 5.572], [2.261, 8.677, 6.026], [0.765, 8.012, 5.965], [6.943, 6.995, 9.92], [1.303, 0.606, 6.455], [10.314, 9.224, 5.355], [8.787, 7.575, 11.839], [5.412, 8.695, 6.249], [7.575, 3.194, 5.496], [1.949, 8.306, 16.473], [7.602, 10.441, 11.322], [3.606, 4.328, 10.562], [7.223, 7.46, 11.446], [7.344, 4.826, 12.741], [10.18, 4.044, 9.752], [4.936, 7.294, 6.991], [3.398, 0.8, 10.843], [10.255, 4.739, 11.267], [6.409, 2.52, 7.798], [6.594, 1.3, 8.859], [6.242, 6.45, 7.438], [3.276, 1.9, 9.41], [8.523, 5.543, 8.418], [9.844, 8.729, 11.438], [10.264, 0.127, 6.239], [7.754, 0.563, 9.779], [8.708, 4.792, 11.78], [6.755, 9.048, 11.488], [6.626, 6.313, 12.4], [9.129, 10.153, 11.814], [9.132, 2.937, 5.902], [0.816, 5.0, 5.826], [6.099, 10.469, 8.049], [2.494, 7.838, 10.315], [6.217, 2.586, 6.173], [9.75, 4.507, 8.292], [2.501, 6.34, 12.567], [9.269, 3.171, 7.507], [0.504, 5.069, 7.424], [4.152, 6.164, 6.115], [0.719, 6.55, 5.262], [4.189, 9.93, 10.241], [3.755, 4.588, 6.345], [0.744, 3.863, 12.14], [2.544, 9.824, 8.42], [3.454, 4.271, 7.909], [0.471, 6.181, 10.903], [7.463, 6.754, 8.431], [4.362, 1.656, 11.909], [6.269, 3.691, 12.144], [3.888, 0.28, 6.425], [4.923, 3.544, 5.847], [3.363, 8.777, 9.374], [9.679, 10.195, 7.702], [1.256, 3.111, 19.915], [2.62, 1.35, 21.665], [10.394, 1.342, 21.86], [4.024, 6.591, 22.156], [2.652, -0.407, 23.616], [7.904, -0.406, 23.617], [7.04, 5.09, 16.353], [5.512, 6.343, 16.253], [10.388, 4.838, 21.864], [7.898, 3.092, 23.631], [0.711, 4.694, 17.97], [6.442, 3.025, 19.712], [5.932, 8.508, 17.941], [3.635, 4.856, 18.041], [9.271, 3.089, 22.156], [2.648, 3.09, 23.626], [0.214, -0.413, 23.675], [6.49, 6.732, 19.72], [2.612, 4.836, 21.668], [3.727, 6.717, 19.968], [7.862, 4.836, 21.67], [7.622, 4.771, 19.627], [7.871, 1.352, 21.67], [10.395, 8.336, 21.857], [9.194, 8.435, 18.136], [6.127, 4.93, 18.225], [1.362, 1.341, 23.248], [7.901, 6.589, 23.621], [1.12, 6.748, 19.407], [5.46, 6.596, 23.685], [4.995, 6.618, 18.322], [10.27, -0.224, 18.291], [3.744, 1.32, 17.955], [8.95, 3.086, 20.05], [4.024, 3.093, 22.155], [6.613, 1.344, 23.252], [5.141, 8.341, 21.864], [8.935, 1.283, 17.949], [6.252, 1.243, 17.965], [2.775, 8.46, 15.128], [8.988, 6.438, 19.833], [3.768, 3.051, 19.926], [6.54, -0.398, 19.891], [0.21, 6.59, 23.68], [5.057, 3.056, 18.211], [5.464, -0.407, 23.678], [9.276, 6.587, 22.153], [5.457, 3.092, 23.684], [7.694, 8.374, 19.521], [4.03, -0.406, 22.152], [2.649, 6.589, 23.623], [6.608, 4.842, 23.256], [5.145, 1.345, 21.863], [7.689, 1.376, 19.551], [5.138, 4.844, 21.869], [2.289, 8.285, 19.672], [2.619, 8.34, 21.667], [2.17, 4.836, 19.454], [9.962, 6.316, 17.89], [5.793, 3.395, 16.248], [1.361, 8.337, 23.248], [0.927, -0.96, 16.765], [7.871, 8.34, 21.668], [2.325, 1.466, 19.504], [0.207, 3.088, 23.682], [9.281, -0.411, 22.15], [6.611, 8.341, 23.25], [3.766, -0.47, 20.012], [8.581, 6.438, 16.304], [1.357, 4.836, 23.252], [8.579, 4.497, 17.831], [5.083, -0.285, 18.547], [9.041, -0.336, 20.03], [0.975, 1.478, 17.965], [5.441, 8.594, 15.009], [10.258, 3.023, 18.518], [10.192, 6.597, 14.34], [7.622, 1.562, 15.663], [1.008, 6.976, 16.571], [3.027, 5.269, 15.588], [3.113, 8.267, 17.744], [2.285, 0.99, 15.604], [0.115, 1.368, 9.958], [2.532, 4.514, 12.117], [1.246, -0.485, 19.634]]}, "run_times": ["melt and quench of 2 cells with the learned potential PET-MAD, 64 runs (157 atoms): 2,213 to 6,063 s each on 4 vCPUs (AMD EPYC, Intel Xeon).", "r²SCAN relaxation, 122 runs (157 atoms): 121 to 1,077 s each on 16 vCPUs (AMD EPYC, Intel Xeon).", "HSE06 single point, 4 runs (157 atoms): 434 to 821 s each on 16 vCPUs (AMD EPYC, Intel Xeon)."]}